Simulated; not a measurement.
{"material": "amorphous Si₃N₄", "defect": "electrons trapped by the film itself, singly and as a closed-shell pair", "method": "These results are calculated by density functional theory, in the hybrid HSE06 unless a key names another functional. The film is modelled by 6 periodic cells, with no surface, which were chosen from 32 for a low energy, a wide gap and few dangling bonds. First learned NEP potentials quenched them from the melt at about 20 K/ps and a chosen density, with springs against gas molecules, and the learned PET-MAD-S 1.6 annealed those. r²SCAN then aged each by keeping whichever of over 100 local disturbances lowered it, and r²SCAN+rVV10 relaxed it to zero stress. Plain r²SCAN then relaxed its atoms once more. Each site is one cell, with the deepest trap that was found in it at each charge. A pair can lie elsewhere than a single carrier, or switch several bonds, so U needn't be one trap's. Our plane-wave PAW DFT code relaxed each charge at fixed volume and spin, first in r²SCAN (500 eV) from distorted starts and from the neighbouring charges' structures, and then in HSE06 (450 eV) from the best of those, at Γ. Spin–orbit coupling and zero-point motion are left out. Charged cells have Kumagai and Oba's correction, and vertical levels that of Gake et al., both in our own code, with the film's dielectric constants from perturbation theory in r²SCAN, at Γ in one to three of its cells.", "known_error": "In our tests, mostly on vacancies, H and main-group guests in oxides and nitrides, a site's thermodynamic level in HSE06 moved by 0.05 eV in VASP at the same structures (root mean square), by 0.2 in a cell four times as large, and by 0.2 with 60% more starts, which moved a mean of six sites by 0.1. Most hardly moved, and a few by 1 eV or more. Those starts moved HSE06's vertical levels by 0.4 eV, and formation energies in both HSE06 and r²SCAN by 0.2, apart from two sites in Si₃N₄. Where we compared them, HSE06's gaps of such cells lay from about 1.5 eV under measured ones (SiO₂ and AlN) to about 1 over (Nb₂O₅), so whether a level near an edge is in a real film's gap isn't settled.", "check_against_measurements": "We found no measured level of an identified defect in an amorphous nitride. In HSE06, eleven vertical levels in amorphous oxides were 0.9 eV from measured absorption, photoemission and detrapping energies (root mean square), which misses our bar of 0.6, though an absorption also has the attraction that these leave out. The error in a change was 1.2 eV, against 2.1 for predicting none. HSE06's thermodynamic levels in two silicate glasses failed against redox potentials in melts: under 80% of pairs were in order, and changes were worse than predicting none. A melt compensates each charge and these cells don't, and the errors follow the defect's charge, by about 1 eV for each unit.", "definitions": "A level is the Fermi level at which two relaxed charges are equal in energy, whatever barrier lies between them. A vertical level keeps the atoms of its first charge, and has no attraction between electron and hole. Each method's edges are its own highest filled and lowest empty levels of the same cell with nothing added. They can be tail states, and they and the film's own traps can lie on the miscoordinated atoms that a fast quench leaves. U is the level at which a charge gains an electron less that at which it loses one. A carrier counts as spread if under about half of it lies in a sphere of 15 atoms' volume. So small a cell can't hold a shallow, hydrogen-like state. A state with no unpaired electron is spin-restricted. Each method has its own state of each charge, which is the lowest that it found, except that one with a spread carrier has to be 0.7 eV lower to count. Charges that weren't tried can be lower, as the film itself can trap further carriers. A bond is any contact within 0.45 Å of the covalent radii's sum that no third atom bridges at over 80°. An atom's spin or share is that in its Voronoi cell.", "charges_tried": ["0", "−1", "−2"], "site": "1 of 6", "the_host_cells_atoms_by_number_of_bonds_in_r2scan": {"N": {"2": 2, "3": 59, "4": 3}, "Si": {"4": 47, "5": 1}}, "structure_before_relaxing_made_from_the_r2scan_host": {"lattice_angstrom": [[10.575, -0.064, 0.261], [-0.064, 10.598, 0.263], [0.263, 0.264, 11.013]], "positions_angstrom": {"N1": [5.86, 10.84, 11.1], "N2": [1.04, 10.21, 10.11], "N3": [1.37, 6.85, 0.72], "N4": [6.43, 2.37, 1.78], "N5": [6.8, 9.66, 8.43], "N6": [8.39, 6.2, 10.45], "N7": [9.11, 1.7, 3.11], "N8": [3.41, 5.21, 10.64], "N9": [2.42, 2.71, 6.55], "N10": [6.67, 8.37, 11.04], "N11": [2.14, 8.82, 8.37], "N12": [4.31, 4.57, 7.54], "N13": [10.57, 7.93, 3.21], "N14": [2.46, 6.14, 8.75], "N15": [5.8, 4.85, 0.33], "N16": [7.61, 4.13, 3.67], "N17": [10.26, 10.36, 1.89], "N18": [6.0, 1.8, 7.98], "N19": [4.03, 0.7, 6.29], "N20": [7.78, 2.88, 6.27], "N21": [1.61, 2.52, 3.01], "N22": [7.38, 2.46, 10.07], "N23": [0.66, 5.0, 5.82], "N24": [8.38, 9.47, 3.97], "N25": [6.26, 0.21, 5.34], "N26": [8.85, 6.24, 7.53], "N27": [10.48, 2.3, 5.57], "N28": [8.78, 1.52, 8.12], "N29": [8.35, 6.68, 4.36], "N30": [3.2, 0.76, 8.81], "N31": [2.04, 1.33, 0.42], "N32": [7.31, 10.53, 1.84], "N33": [10.16, 8.44, 5.83], "N34": [1.06, 0.19, 6.83], "N35": [1.49, 5.61, 3.24], "N36": [4.04, 6.52, 1.69], "N37": [0.43, 5.0, 10.42], "N38": [5.37, 7.15, 4.33], "N39": [10.44, 2.09, 10.45], "N40": [3.53, 3.65, 1.97], "N41": [6.86, 6.54, 2.11], "N42": [10.54, 3.8, 8.13], "N43": [7.3, 8.27, 6.18], "N44": [0.49, 6.99, 7.58], "N45": [6.46, 5.39, 5.93], "N46": [9.54, 5.72, 2.01], "N47": [3.12, 4.54, 4.73], "N48": [3.68, 8.89, 10.78], "N49": [2.29, 3.32, 9.22], "N50": [8.63, 10.54, 10.34], "N51": [7.07, 4.43, 8.45], "N52": [9.64, 9.11, 8.41], "N53": [4.94, 8.86, 2.1], "N54": [4.69, 2.59, 10.42], "N55": [8.99, 0.14, 5.95], "N56": [4.15, 0.78, 2.23], "N57": [5.3, 2.98, 5.49], "N58": [2.66, 7.0, 5.89], "N59": [3.76, 9.32, 4.57], "N60": [6.28, 6.78, 8.38], "N61": [2.3, 9.06, 2.24], "N62": [4.75, 8.52, 6.75], "N63": [8.3, 3.71, 0.99], "N64": [0.56, 10.64, 4.13], "Si65": [5.8, 1.62, 9.67], "Si66": [0.72, 9.53, 2.73], "Si67": [7.63, 9.87, 5.49], "Si68": [2.42, 4.09, 3.21], "Si69": [3.72, 9.75, 2.94], "Si70": [4.95, 8.96, 0.35], "Si71": [2.12, 7.3, 7.59], "Si72": [2.7, 9.78, 9.67], "Si73": [0.77, 0.85, 11.01], "Si74": [4.17, 4.9, 0.93], "Si75": [7.39, 2.81, 8.03], "Si76": [10.58, 10.13, 5.98], "Si77": [6.89, 6.89, 5.23], "Si78": [8.92, 1.62, 9.87], "Si79": [9.34, 8.07, 4.35], "Si80": [0.84, 3.38, 6.35], "Si81": [9.26, 5.02, 0.46], "Si82": [5.87, 5.29, 7.54], "Si83": [10.4, 5.42, 7.49], "Si84": [5.35, 7.23, 2.63], "Si85": [7.79, 5.95, 8.82], "Si86": [7.97, 2.89, 2.5], "Si87": [0.63, 3.56, 9.45], "Si88": [6.81, 3.87, 5.22], "Si89": [6.26, 8.34, 7.6], "Si90": [1.91, 5.74, 4.95], "Si91": [9.7, 7.76, 7.34], "Si92": [5.56, 1.5, 6.33], "Si93": [8.32, 10.19, 8.65], "Si94": [6.71, 3.36, 0.37], "Si95": [8.81, 0.06, 2.5], "Si96": [3.34, 4.7, 8.97], "Si97": [7.46, 9.94, 11.36], "Si98": [8.1, 5.7, 3.0], "Si99": [3.16, 2.06, 9.98], "Si100": [0.45, 6.52, 2.19], "Si101": [6.74, 6.39, 0.4], "Si102": [1.89, 6.0, 10.43], "Si103": [9.05, 1.78, 6.37], "Si104": [2.88, 2.01, 1.82], "Si105": [3.81, 3.69, 6.05], "Si106": [0.2, 1.76, 3.68], "Si107": [4.66, 10.0, 5.84], "Si108": [2.61, 1.06, 7.12], "Si109": [0.65, 9.73, 8.48], "Si110": [2.79, 7.73, 1.17], "Si111": [4.08, 7.78, 5.33], "Si112": [5.81, 0.81, 1.54]}}, "gap_in_hse06_ev": 4.44, "gap_in_r2scan_ev": 3.48, "levels": [{"charges": "0/−1", "above_valence_edge_in_hse06_ev": 3.18, "below_conduction_edge_in_hse06_ev": 1.26, "above_valence_edge_in_r2scan_ev": 2.32}, {"charges": "−1/−2", "above_valence_edge_in_hse06_ev": 3.08, "below_conduction_edge_in_hse06_ev": 1.36, "above_valence_edge_in_r2scan_ev": 2.45}, {"charges": "0/−2", "above_valence_edge_in_hse06_ev": 3.13, "below_conduction_edge_in_hse06_ev": 1.31, "above_valence_edge_in_r2scan_ev": 2.38}], "vertical_levels": [{"from_charge": "−1", "to_charge": "0", "above_valence_edge_in_hse06_ev": 0.72, "below_conduction_edge_in_hse06_ev": 3.72}, {"from_charge": "−1", "to_charge": "−2", "above_valence_edge_in_hse06_ev": 4.29, "below_conduction_edge_in_hse06_ev": 0.15}, {"from_charge": "−2", "to_charge": "−1", "above_valence_edge_in_hse06_ev": 1.9, "below_conduction_edge_in_hse06_ev": 2.53}], "u_by_charge_in_hse06_ev": {"−1": -0.1}, "states_in_hse06": [{"charge": "0", "unpaired_electrons": 0, "lowest_of_the_charges_tried_at_fermi_levels": "below 3.13 eV", "unpaired_electrons_tried_in_either_method": [0], "starts": {"HSE06": 1, "r²SCAN": 2}, "largest_force_ev_per_angstrom": 0.018}, {"charge": "−1", "unpaired_electrons": 1, "carriers": "bound", "correction_included_in_hse06_ev": 0.19, "atoms_with_most_spin": [{"atom": "Si97", "spin": 0.64, "bonds": "N at 1.71, N at 1.78, N at 1.82 Å"}], "other_minima": [{"uncorrected_energy_over_this_in_hse06_ev": 0.56, "unpaired_electrons": 1}, {"uncorrected_energy_over_this_in_hse06_ev": 0.93, "unpaired_electrons": 1}, {"uncorrected_energy_over_this_in_hse06_ev": 1.01, "unpaired_electrons": 1}], "unpaired_electrons_tried_in_either_method": [1], "starts": {"HSE06": 6, "r²SCAN": 11}, "largest_force_ev_per_angstrom": 0.017, "relaxed_positions_of_atoms_that_moved_over_0.15_angstrom": {"N1": [5.65, 11.01, 11.1], "N54": [4.63, 2.8, 10.21], "Si70": [5.05, 9.09, 0.3], "Si97": [7.97, 9.51, 11.63]}}, {"charge": "−2", "unpaired_electrons": 0, "carriers": "bound", "lowest_of_the_charges_tried_at_fermi_levels": "above 3.13 eV", "correction_included_in_hse06_ev": 0.78, "trapped_pairs": [{"what": "a pair of electrons", "mainly_on": [{"atom": "Si97", "share": 0.53, "bonds": "N at 1.80, N at 1.94, N at 1.96 Å"}]}], "unpaired_electrons_tried_in_either_method": [0], "starts": {"HSE06": 1, "r²SCAN": 40}, "largest_force_ev_per_angstrom": 0.009, "relaxed_positions_of_atoms_that_moved_over_0.15_angstrom": {"N1": [5.59, 11.06, 11.1], "N54": [4.59, 2.87, 10.11], "Si70": [5.09, 9.11, 0.29], "Si96": [3.41, 4.57, 9.07], "Si97": [8.2, 9.33, 11.72]}}]}